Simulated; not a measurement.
{"formula": "CaMn2PuO6", "space_group": "Cm", "property": "orbital make-up of the electronic states", "method": {"name": "r²SCAN+U (U = 1.7 eV on Mn and 1 eV on Pu), with Löwdin's projections of the states", "program": "dft", "known_error": "We haven't tested it with a U on an f shell, and without a U another choice of orbitals often changes a share by 10 to 60% of itself, and typically moves a centre by 0.1 eV, or by 0.3 for an early metal's d and 0.7 for a metal's p."}, "notes": ["The DFT code projects the states on free atoms' orbitals, made orthogonal by Löwdin's method, and our own script averages over energy, so counts and shares are approximate.", "A shell's centre is the mean energy of the middle 80% of its filled states, over all its element's atoms, and its marks are the means around their 10% and 90% points. Its count includes its share of the bonds, so a formally empty shell has one too.", "What a shell has below the lowest energy that is counted, as in the 2s bands of N, O and F, is left out, so its count can be short.", "Energies are from the Fermi level, and states are counted down to −12 eV. A shell may have gaps between its marks, so its centre is a mean and needn't be a level. Weight in a distant band can pull a mark far out, and the centre too.", "The U lowers the filled states of the shell that it acts on and raises the empty ones, so these figures depend on its size.", "In reality the 5f states of Pu are much changed by spin–orbit coupling and by correlation, which are left out, so their figures are only a rough guide.", "Densities of states are of both spins, and are converged to about 5%, except beside narrow peaks and in dips. Those at the Fermi level are averaged over about 0.1 eV, so beside a steep edge they take in its tail.", "The rest of the states lies in shells that aren't named, such as most elements' outer s, or in no orbital, as between the atoms. Most metals' empty p shells aren't projected on, so their neighbours' counts and shares take in part of that weight.", "The empty d shell of Ca is projected on for the shares, and not for the counts.", "The d shells of Ca and Pu are wide enough to take in part of the neighbours' states, so their weight in the filled states and at the Fermi level can be too high.", "The remaining notes are on the crystal's structure and ground state.", "r²SCAN+U can choose the wrong magnetic order, or give one to a crystal that really has none."], "caution": "The crystal's structure or ground state is in some doubt; see the notes after the results.", "structure": {"cell": {"a": 7.658, "b": 7.644, "c": 5.384, "beta": 134.63}, "sites": [["Ca", "2a", 0, 0, 0], ["Mn", "4b", 0.0113, 0.2507, 0.5115], ["Pu", "2a", 0.5265, 0, 0.032], ["O", "2a", 0.1075, 0, 0.609], ["O", "2a", 0.426, 0, 0.4158], ["O", "4b", 0.2561, 0.3016, 0.0112], ["O", "4b", 0.2575, 0.3001, 0.5036]], "relaxed_in": "r²SCAN+U (U = 1.7 eV on Mn and 1 eV on Pu)", "starting_structure": "a calculated one from the Alexandria database"}, "values": {"filled_shells": {"Mn 3d": {"electrons_per_atom": 4.9, "centre_eV": -4.62, "lower_mark_eV": -6.8, "upper_mark_eV": -1.6}, "Pu 6d": {"electrons_per_atom": 1.3, "centre_eV": -4.85, "lower_mark_eV": -6.7, "upper_mark_eV": -2.6}, "Pu 5f": {"electrons_per_atom": 5.0, "centre_eV": -2.09, "lower_mark_eV": -3.9, "upper_mark_eV": -0.7}, "O 2p": {"electrons_per_atom": 5.0, "centre_eV": -4.18, "lower_mark_eV": -6.5, "upper_mark_eV": -2.3}}, "states_at_the_fermi_level_per_eV_per_atom": 0.42, "mean_states_per_eV_per_atom_in_ranges_from_the_fermi_level": {"−1.5 to 0 eV": 0.19, "−0.3 to 0 eV": 0.28, "0 to 0.3 eV": 0.25, "0 to 1.5 eV": 0.27}, "shares_at_the_fermi_level_percent": {"Pu 5f": 66, "O 2p": 16, "Mn 3d": 13, "Pu 6d": 1, "the rest": 4}, "states_at_the_fermi_level_per_eV_per_atom_of_its_element": {"Ca 3d": 0.013, "Mn 3d": 0.26, "Pu 6d": 0.041, "Pu 5f": 2.79, "O 2p": 0.11}}, "ground_state": {"method": "r²SCAN+U", "program": "dft", "energy_above_hull_meV_per_atom": 97, "magnetic_order": "ferromagnetic", "kind_of_order_is_decided_in_this_method": false}, "notes_on_the_results": {"notes": ["Within 1.5 eV of the Fermi level the density of states, per eV and atom and averaged over about 0.1 eV, is highest (0.65) at +1.00 eV. It stays above half of that from +0.78 to +1.18 eV. Within 1.5 eV of the Fermi level it is lowest (0.079) at +0.50 eV.", "The remaining notes are on the crystal's structure and ground state.", "The crystal's relaxation moved far from the starting structure.", "The crystal's relaxation began in space group R3 with 10 atoms in the primitive cell, and didn't keep that symmetry.", "The ground state's moments on plutonium are the spins alone, without the orbital moments that spin–orbit coupling brings. The real moments on plutonium, and their order, may be quite different, or they may vanish.", "The magnetic order is undecided, since the states that were compared may fill their orbitals differently.", "The electrons with a U may settle in several states, and this is the lowest that a search found in this cell. An order of f orbitals can distort a crystal far more here than it really does.", "The crystal comes out as a metal with its U, which suits insulators: a U favours moments, and an order of charges or orbitals that would open a gap can be missed."]}, "run_times": {"this_property": ["r²SCAN+U single point with density of states, 2 runs (10 atoms, 576 k-points, 3,825-point k-mesh for the density of states, spin-polarised): 4.1 to 5.5 min each on 16 vCPUs (Intel Xeon).", "Of these, the runs added for the analysis of the shells (methods run: r²SCAN+U) used 66 vCPU-minutes.", "Of these, the runs added for the analysis of the Fermi level (methods run: r²SCAN+U) used 88 vCPU-minutes.", "A calculation may also rest on runs that weren't added for it."]}}